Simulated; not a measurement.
{"formula": "C13H12ClNO", "space_group": "P-1", "property": "electric field gradients and quadrupole couplings", "method": {"name": "r²SCAN+rVV10", "program": "dft", "known_error": "In our tests on 74 crystals, 83 quadrupole couplings of various elements lay typically 10% from the measured ones, and within 25% four times in five, though small ones can be far off."}, "notes": ["The gradients are for atoms at rest. Vzz is the tensor's principal value of largest size. A coupling is the size of eQVzz/h, for the isotope's tabulated quadrupole moment Q (Stone, IAEA, INDC(NDS)-0833, 2021). A site's number counts its element's sites in the structure's order.", "Our tests had no ²H, and no ¹⁴N in a molecule. Where water or a CH₃, NH₃ or NH₄ group turns, a measured coupling is an average, and can be far smaller.", "The remaining notes are on the crystal's structure and ground state.", "In a crystal of molecules, the gap in r²SCAN+rVV10 was typically 35 to 45% narrower than by G₀W₀ in our tests."], "caution": "Some of these results are doubtful; see the notes after them.", "values": {"sites": {"C1": {"Vzz_1e21_V_per_m2": -3.32, "asymmetry": 0.99}, "C2": {"Vzz_1e21_V_per_m2": -2.75, "asymmetry": 0.47}, "C3": {"Vzz_1e21_V_per_m2": 2.23, "asymmetry": 0.15}, "C4": {"Vzz_1e21_V_per_m2": 2.65, "asymmetry": 0.19}, "C5": {"Vzz_1e21_V_per_m2": 2.53, "asymmetry": 0.17}, "C6": {"Vzz_1e21_V_per_m2": 2.86, "asymmetry": 0.28}, "C7": {"Vzz_1e21_V_per_m2": 2.67, "asymmetry": 0.03}, "C8": {"Vzz_1e21_V_per_m2": 2.19, "asymmetry": 0.15}, "C9": {"Vzz_1e21_V_per_m2": 2.65, "asymmetry": 0.34}, "C10": {"Vzz_1e21_V_per_m2": 1.69, "asymmetry": 0.72}, "C11": {"Vzz_1e21_V_per_m2": 2.11, "asymmetry": 0.31}, "C12": {"Vzz_1e21_V_per_m2": 3.08, "asymmetry": 0.12}, "C13": {"Vzz_1e21_V_per_m2": -3.43, "asymmetry": 0.1}, "H1": {"Vzz_1e21_V_per_m2": 3.11, "asymmetry": 0.16, "isotope": "2H", "quadrupole_coupling_size_MHz": 0.215, "highest_NQR_line_MHz": 0.17}, "H2": {"Vzz_1e21_V_per_m2": 2.88, "asymmetry": 0.06, "isotope": "2H", "quadrupole_coupling_size_MHz": 0.199, "highest_NQR_line_MHz": 0.153}, "H3": {"Vzz_1e21_V_per_m2": 2.91, "asymmetry": 0.06, "isotope": "2H", "quadrupole_coupling_size_MHz": 0.201, "highest_NQR_line_MHz": 0.154}, "H4": {"Vzz_1e21_V_per_m2": 2.82, "asymmetry": 0.07, "isotope": "2H", "quadrupole_coupling_size_MHz": 0.195, "highest_NQR_line_MHz": 0.15}, "H5": {"Vzz_1e21_V_per_m2": 2.44, "asymmetry": 0.2, "isotope": "2H", "quadrupole_coupling_size_MHz": 0.168, "highest_NQR_line_MHz": 0.135}, "H6": {"Vzz_1e21_V_per_m2": 2.88, "asymmetry": 0.07, "isotope": "2H", "quadrupole_coupling_size_MHz": 0.199, "highest_NQR_line_MHz": 0.153}, "H7": {"Vzz_1e21_V_per_m2": 2.83, "asymmetry": 0.08, "isotope": "2H", "quadrupole_coupling_size_MHz": 0.196, "highest_NQR_line_MHz": 0.151}, "H8": {"Vzz_1e21_V_per_m2": 2.61, "asymmetry": 0.06, "isotope": "2H", "quadrupole_coupling_size_MHz": 0.181, "highest_NQR_line_MHz": 0.138}, "H9": {"Vzz_1e21_V_per_m2": 2.89, "asymmetry": 0.06, "isotope": "2H", "quadrupole_coupling_size_MHz": 0.2, "highest_NQR_line_MHz": 0.153}, "H10": {"Vzz_1e21_V_per_m2": 2.86, "asymmetry": 0.09, "isotope": "2H", "quadrupole_coupling_size_MHz": 0.198, "highest_NQR_line_MHz": 0.153}, "H11": {"Vzz_1e21_V_per_m2": 2.88, "asymmetry": 0.06, "isotope": "2H", "quadrupole_coupling_size_MHz": 0.199, "highest_NQR_line_MHz": 0.152}, "H12": {"Vzz_1e21_V_per_m2": 2.69, "asymmetry": 0.06, "isotope": "2H", "quadrupole_coupling_size_MHz": 0.186, "highest_NQR_line_MHz": 0.142}, "O": {"Vzz_1e21_V_per_m2": 14.8, "asymmetry": 0.87, "isotope": "17O", "quadrupole_coupling_size_MHz": 9.18, "highest_NQR_line_MHz": 2.48}, "N": {"Vzz_1e21_V_per_m2": -8.41, "asymmetry": 0.29, "isotope": "14N", "quadrupole_coupling_size_MHz": 4.16, "highest_NQR_line_MHz": 3.42}, "Cl": {"Vzz_1e21_V_per_m2": 34.7, "asymmetry": 0.08, "Vzz_axis": "towards a neighbouring C", "isotope": "35Cl", "quadrupole_coupling_size_MHz": 68.5, "highest_NQR_line_MHz": 34.3}}}, "structure": {"cell": {"a": 5.487, "b": 7.69, "c": 12.9, "alpha": 84.05, "beta": 89.05, "gamma": 87.74}, "sites": [["C", "2i", 0.0263, 0.2243, 0.3973], ["C", "2i", 0.0971, 0.7917, 0.8093], ["C", "2i", 0.1175, 0.125, 0.2307], ["C", "2i", 0.1803, 0.1334, 0.3335], ["C", "2i", 0.1893, 0.6948, 0.6402], ["C", "2i", 0.2057, 0.6209, 0.1482], ["C", "2i", 0.2285, 0.6316, 0.2543], ["C", "2i", 0.2505, 0.7017, 0.7439], ["C", "2i", 0.3422, 0.6841, 0.9619], ["C", "2i", 0.3678, 0.7014, 0.0759], ["C", "2i", 0.4148, 0.197, 0.7809], ["C", "2i", 0.4201, 0.7221, 0.2894], ["C", "2i", 0.4427, 0.2048, 0.8878], ["H", "2i", -0.0004, 0.807, 0.9598], ["H", "2i", 0.0584, 0.5482, 0.1205], ["H", "2i", 0.0996, 0.5687, 0.3089], ["H", "2i", 0.2352, 0.0523, 0.1807], ["H", "2i", 0.2323, 0.0127, 0.9342], ["H", "2i", 0.3076, 0.6235, 0.59], ["H", "2i", 0.2637, 0.1272, 0.754], ["H", "2i", 0.2975, 0.5492, 0.951], ["H", "2i", 0.3476, 0.0698, 0.3639], ["H", "2i", 0.4176, 0.635, 0.7721], ["H", "2i", 0.4407, 0.7302, 0.3721], ["H", "2i", 0.5149, 0.7099, 0.9211], ["O", "2i", 0.2866, 0.1251, 0.9588], ["N", "2i", 0.154, 0.8069, 0.9143], ["Cl", "2i", 0.1083, 0.2393, 0.5257]], "relaxed_in": "r²SCAN+rVV10", "starting_structure": "a measured one from the Crystallography Open Database"}, "ground_state": {"method": "r²SCAN+rVV10", "program": "dft", "energy_above_hull_meV_per_atom": 221, "magnetic_order": "none"}, "notes_on_the_results": {"notes": ["By Löwdin's projections, Cl's p orbital along the axis of Vzz holds 1.28 electrons, and the two across it 1.94 each on average. These counts move charge from anions to cations, so they compare only between sites with like neighbours, and to about 0.03 electron. In our tests such counts followed large changes of a gradient, but not always those of about 10%.", "Where the asymmetry is near 1, Vzz's sign and axis say little.", "The remaining notes are on the crystal's structure and ground state.", "Its volume ends 6% smaller than in the measured structure from which it began. The calculation leaves out thermal and zero-point expansion."]}, "run_times": {"this_property": ["r²SCAN+rVV10 single point with electric field gradients (56 atoms, 80 k-points): 19 s on 16 vCPUs (Intel Xeon).", "r²SCAN+rVV10 single point (56 atoms, 80 k-points): 42 s on 16 vCPUs (Intel Xeon).", "Together these used 16 vCPU-minutes."]}}